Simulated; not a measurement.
{"formula": "Ag(O2)F2", "space_group": "C2/m", "property": "a calculation that gave no result", "of": {"calculation": "magnetocrystalline anisotropy", "settings": {"functional": "r2SCAN", "self-consistent": false}}, "method": {"name": "magnetocrystalline anisotropy, for the crystal as relaxed in r²SCAN+rVV10", "program": "dft"}, "notes": ["The remaining notes are on the crystal's structure and ground state.", "Without a U, the gap in r²SCAN+rVV10 of a compound with moments on an open d shell can be several times too narrow.", "r²SCAN+rVV10 can choose the wrong magnetic order, or give one to a crystal that really has none."], "caution": "The crystal's structure or ground state is in some doubt; see the notes after the results.", "structure": {"cell": {"a": 6.828, "b": 3.283, "c": 6.555, "beta": 88.46}, "sites": [["Ag", "2a", 0, 0, 0], ["O", "4i", 0.0723, 0, 0.5507], ["F", "4i", 0.3624, 0, 0.8627]], "relaxed_in": "r²SCAN+rVV10", "starting_structure": "a calculated one from the Alexandria database"}, "ground_state": {"method": "r²SCAN+rVV10", "program": "dft", "energy_above_hull_meV_per_atom": 58, "magnetic_order": "antiferromagnetic"}, "notes_on_the_results": {"notes": ["The anisotropy is not settled, since second variation couldn't be solved, and self-consistent runs alone aren't made for an order of so low a symmetry. The finest k-mesh has 96 points, with a smearing of 0.05 eV.", "The remaining notes are on the crystal's structure and ground state.", "In its magnetic order, a distortion strains the crystal by up to 0.5% and shifts atoms by up to 0.02 Å, which is averaged out in the structure that is given."]}, "run_times": {"this_calculation": ["r²SCAN single point with force-theorem magnetic anisotropy, stopped by an error (10 atoms, 96 k-points, spin-polarised): 24 s on 16 vCPUs (AMD EPYC).", "r²SCAN single point (10 atoms, 96 k-points, spin-polarised): 49 s on 4 vCPUs (Intel Xeon).", "pymatgen, Ewald sums of magnetic dipoles: 2 s on 4 vCPUs (AMD EPYC).", "Together these used 9.8 vCPU-minutes."]}}